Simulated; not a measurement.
{"formula": "Sr2OIBr", "space_group": "C2/m", "property": "electric field gradients and quadrupole couplings", "method": {"name": "r²SCAN+rVV10", "program": "dft", "known_error": "In our tests on 74 crystals, 83 quadrupole couplings of various elements lay typically 10% from the measured ones, and within 25% four times in five, though small ones can be far off."}, "notes": ["The gradients are for atoms at rest. Vzz is the tensor's principal value of largest size. A coupling is the size of eQVzz/h, for the isotope's tabulated quadrupole moment Q (Stone, IAEA, INDC(NDS)-0833, 2021). A site's number counts its element's sites in the structure's order.", "Spin–orbit coupling is left out, which can move the gradients at and beside I. In our tests it moved some heavy elements' by next to nothing, and Bi's in Bi₂Se₃ by over half.", "The remaining notes are on the crystal's structure and ground state.", "The gap in r²SCAN+rVV10 is typically 20 to 30% too narrow, by our tests."], "values": {"sites": {"Sr1": {"Vzz_1e21_V_per_m2": 9.7, "asymmetry": 0.52, "isotope": "87Sr", "quadrupole_coupling_size_MHz": 71.5, "highest_NQR_line_MHz": 11.7}, "Sr2": {"Vzz_1e21_V_per_m2": -9.14, "asymmetry": 0.16, "isotope": "87Sr", "quadrupole_coupling_size_MHz": 67.4, "highest_NQR_line_MHz": 11.2}, "O": {"Vzz_1e21_V_per_m2": -1.71, "asymmetry": 0.06, "isotope": "17O", "quadrupole_coupling_size_MHz": 1.06, "highest_NQR_line_MHz": 0.317}, "I": {"Vzz_1e21_V_per_m2": -2.35, "asymmetry": 0.63, "isotope": "127I", "quadrupole_coupling_size_MHz": 39.2, "highest_NQR_line_MHz": 11.0}, "Br": {"Vzz_1e21_V_per_m2": 5.9, "asymmetry": 0.35, "Vzz_axis": "towards a neighbouring Sr", "isotope": "79Br", "quadrupole_coupling_size_MHz": 44.1, "highest_NQR_line_MHz": 22.5}}}, "structure": {"cell": {"a": 15.632, "b": 4.377, "c": 9.55, "beta": 98.28}, "sites": [["Sr", "4i", 0.1586, 0, 0.4557], ["Sr", "4i", 0.3379, 0, 0.2078], ["O", "4i", 0.3092, 0, 0.4325], ["I", "4i", 0.3265, 0, 0.8494], ["Br", "4i", 0.0318, 0, 0.7162]], "relaxed_in": "r²SCAN+rVV10", "starting_structure": "a calculated one from the Alexandria database"}, "ground_state": {"method": "r²SCAN+rVV10", "program": "dft", "energy_above_hull_meV_per_atom": 45, "magnetic_order": "none"}, "notes_on_the_results": {"notes": ["By Löwdin's projections, Br's p orbital along the axis of Vzz holds 1.77 electrons, and the two across it 1.82 each on average. These counts move charge from anions to cations, so they compare only between sites with like neighbours, and to about 0.03 electron. In our tests an imbalance of under 0.2 electron followed the gradient poorly."]}, "run_times": {"this_property": ["r²SCAN+rVV10 single point with electric field gradients (10 atoms, 120 k-points): 11 s on 16 vCPUs (Intel Xeon).", "r²SCAN+rVV10 single point (10 atoms, 120 k-points): 14 s on 16 vCPUs (Intel Xeon).", "Together these used 6.7 vCPU-minutes."]}}